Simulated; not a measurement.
{"subject": "Diffusion of one W adatom on Ru(0001) with Zn in a quarter of its top layer", "series": ["Adatoms on Ru(0001) with Zn in a quarter of its top layer, in which the adatom changes", "W adatoms on Ru(0001), with a solute in a quarter of its top layer, in which the solute changes"], "substrate": "The cell has Ru₆₀Zn₄ and one adatom, in 10.76 × 10.76 Å at 60°, and is 21.9 Å high. It was cut from the hcp crystal (a = 2.691 Å in PBEsol, and r²SCAN+rVV10's c/a of 1.577), with close-packed rows along x, and its lowest 32 atoms are held. The added element's arrangement is a chosen model, p(2×2), and wasn't compared with others, such as mixed, clustered or misfitted ones. The clean slab was relaxed in each semilocal method, also from one random shake, which found nothing lower by over 0.02 eV. No other reconstruction was tried, whatever the real face does.", "method": {"PBEsol": "Plane-wave PAW in the DFT code, with a cutoff of 420 eV (the middle of a smooth one), 3 × 3 k-points centred on Γ, Gaussian smearing of 0.15 eV extrapolated to zero, and a dipole correction. Spin is collinear, with a free moment. Each site and saddle is converged to 0.03 eV/Å on DFT's own forces, and each saddle's DFT curvature along its path is negative or nearly zero, unless a doubt says otherwise. Forces had an SCF tolerance of 1e-6 eV an atom, which is looser than the default. Each energy had the default, and the program's search for lower electronic states. In a magnetic slab that search keeps the order of the slab's moments.", "r²SCAN+rVV10": "Converged in the same way at its own lattice constant (+0.2%), with a cutoff of 450 eV. Its points began at PBEsol's, and it had no search of its own for other sites or paths.", "RPBE": "Converged in the same way at its own lattice constant (+1.6%), with a cutoff of 420 eV. Its points began at PBEsol's, and it had no search of its own for other sites or paths.", "search": "The learned potential PET-MAD-S v1.6.0 and then PET-OMAD-S v1.0.0, corrected to this case's 17 PBEsol points, proposed the structures. From 9 unlike places it found 2 sites and traced 1 path between sites, and 1 exchange with one surface atom, of which DFT followed the lowest if it came within about 0.6 eV of the hops. Every energy here is DFT's, but which sites a saddle joins, and the stability of each point in other directions, rest on that corrected potential. An exchange that DFT didn't follow can still end far below the adatom's lowest site.", "left_out": "The energies have no zero-point or thermal part, and no spin–orbit coupling. The cell is neutral, and the surface has no defects but those named."}, "known_errors": ["No measurement on a strained, capped, alloyed or partly covered metal was compared. Against 87 measured barriers on flat faces, mostly of metals, r²SCAN+rVV10's median error is 26% (0.08 eV), more often too high than too low, which misses our mark of 20%. Between cases that share an adatom or a substrate and differ by over 0.1 eV, it has the right order in 169 of 186 pairs, with a mean error of 47% of the mean difference. The measurements have errors too, and those of different laboratories sometimes differ severalfold. On the 67 that all three have, the median errors are 25% in r²SCAN+rVV10, 26% in PBEsol and 19% in RPBE.", "Against 26 measured adsorption energies of metal atoms, nearly all on metals, r²SCAN+rVV10's median error is 26% (0.53 eV; always guessing the measured median gives 15%), and it binds too strongly in 21. That misses our mark of 10%.", "A harder search from other starts, begun on another potential, was made for 24 random cases of this sort. It changed none of 31 barriers by over 0.03 eV, and 2 more had a value in only one of the searches. Rearranged structures are only met by chance, and it met one over 0.1 eV below the usual search's lowest in 1 of those cases. In one its lowest site was 1.6 eV (20%) higher.", "In 15 random cases on flat metals, two more layers with a finer k-mesh and more vacuum changed barriers by a mean of 0.01 eV (2% of their mean size) and at most 0.03 eV, and adsorption energies by a mean of 0.04 eV (1% or less of their mean size) and at most 0.14 eV. In 1 case the larger cell gave no barrier. In one more the two cells' lowest sites were unlike structures, 2.8 eV apart.", "In 11 random cases on flat metals, a wider cell changed barriers by a mean of 0.01 eV (3% of their mean size) and at most 0.07 eV, and adsorption energies by a mean of 0.04 eV (1% of their mean size) and at most 0.11 eV. In one more the two cells' lowest sites were unlike structures, 1.1 eV apart."], "meanings": "An adsorption energy is from the clean slab and the free atom, and is negative where the atom binds. A barrier for hopping is the highest saddle on the lowest route that was found from the adatom's lowest site to a copy of it, less that site's energy. A structure counts as rearranged, and not as a site, if an atom of the slab has left its place, or if the adatom lies over 2 Å below where it would touch the slab from above (by covalent radii).", "doubts": ["Some of these results are doubtful; see the notes after them."], "energies_eV": {"barrier for hopping, in the easiest direction": {"PBEsol": 1.808, "r²SCAN+rVV10": 1.801, "RPBE": 1.752}, "adsorption energy": {"PBEsol": -7.825, "r²SCAN+rVV10": -6.849, "RPBE": -6.483}}, "agreement_between_methods": ["The barrier for hopping spans 0.056 eV among these 3 methods, or 3% of their mean size.", "The adsorption energy spans 1.342 eV among these 3 methods, or 19% of their mean size.", "They agree on the sign of each energy that more than one of them gives."], "rates_per_second": {"about": "At 25, 100, 250 and 400 °C, for crossing one copy of that saddle from the site that its barrier counts from, by transition-state theory with no tunnelling or recrossing. Every method takes PBEsol's prefactors, which treat the adatom alone, on a held slab, as a quantum harmonic oscillator. The prefactors haven't been checked against measurements, and an error of 0.1 eV in a barrier changes a rate 49-fold at 25 °C and 5.6-fold at 400 °C.", "hopping, in the easiest direction": {"prefactor": "2.9e12, 2.9e12, 2.9e12, 2.9e12 (from vibrations of 3.2, 3.2 and 5.8 THz at the site, and 3.6 and 5.7 THz across the saddle)", "PBEsol": "8.0e-19, 1.1e-12, 1.1e-5, 8.4e-2", "r²SCAN+rVV10": "1.1e-18, 1.4e-12, 1.3e-5, 9.5e-2", "RPBE": "7.1e-18, 6.3e-12, 3.8e-5, 2.2e-1", "fastest_over_slowest": "8.8, 5.7, 3.5, 2.6"}}, "routes_in_PBEsol": {"barrier for hopping, in the easiest direction": "Routes of this height span the whole plane. On the corrected potential one of them has 2 moves, of 3.1 and 3.1 Å, and advances by (-5.4, 0.0) Å."}, "sites_and_saddles_in_PBEsol": {"lowest site": {"place": "an hcp hollow (above an atom of the second layer)", "nearest_neighbours_A": "3 Ru at 2.33", "height_over_the_clean_slab's_outermost_atom_A": 1.42, "most_displaced_atom_of_the_slab": "Ru, by 0.17 Å", "adatom's_Bader_charge_e": 0.46, "adatom's_Hirshfeld_moment_muB": 0.0, "change_in_the_work_function_eV": -0.57, "atoms_around_the_adatom_A": "W 0.00 0.00 0.00; Ru 0.00 1.71 -1.59; Ru 1.48 -0.85 -1.59; Ru -1.48 -0.85 -1.59; Zn -2.70 1.56 -1.40; Zn 2.70 1.56 -1.40; Zn 0.00 -3.12 -1.40; Ru 0.00 0.00 -3.73"}, "saddle of the hop": {"energy_over_the_lowest_site_eV": 1.808, "place": "0.3 Å from a bridge", "nearest_neighbours_A": "1 Ru at 2.19, 1 Ru at 2.44", "height_over_the_clean_slab's_outermost_atom_A": 1.42, "most_displaced_atom_of_the_slab": "Zn, by 0.36 Å", "adatom's_Bader_charge_e": 0.42, "adatom's_Hirshfeld_moment_muB": 0.0, "change_in_the_work_function_eV": -0.57, "adatom's_rough_share_of_the_motion_along_the_path": 0.76, "atoms_around_the_adatom_A": "W 0.00 0.00 0.00; Ru -0.88 1.13 -1.66; Ru 1.83 0.72 -1.45; Zn 0.77 -1.74 -1.56; Ru -1.87 -1.42 -1.53; Ru 0.65 3.28 -1.65; Ru -0.73 -0.68 -3.73; Ru -3.47 0.96 -1.64; Ru 3.42 -1.46 -1.65; Zn -2.09 3.28 -1.31; Ru 0.63 1.66 -3.74"}, "other site 1": {"energy_over_the_lowest_site_eV": 0.374, "place": "an fcc hollow (above no atom of the second layer)", "nearest_neighbours_A": "3 Ru at 2.32", "height_over_the_clean_slab's_outermost_atom_A": 1.46, "most_displaced_atom_of_the_slab": "Ru, by 0.23 Å", "adatom's_Bader_charge_e": 0.47, "adatom's_Hirshfeld_moment_muB": 0.0, "change_in_the_work_function_eV": -0.53, "atoms_around_the_adatom_A": "W 0.00 0.00 0.00; Ru 1.50 0.86 -1.55; Ru 0.00 -1.73 -1.55; Ru -1.50 0.86 -1.55; Zn 0.00 3.10 -1.42; Zn 2.69 -1.55 -1.42; Zn -2.69 -1.55 -1.42; Ru 0.00 1.55 -3.77; Ru 1.34 -0.78 -3.77; Ru -1.34 -0.78 -3.77"}}, "clean_surface": {"work_function_eV": {"PBEsol": 5.0, "r²SCAN+rVV10": 4.96, "RPBE": 4.68}, "top_layer's_d_band_centre_from_the_Fermi_level_eV": {"PBEsol": {"Ru": -1.44, "Zn": -6.53}}, "largest_Hirshfeld_moment_of_an_atom_muB": {"PBEsol": 0.0, "r²SCAN+rVV10": 0.6, "RPBE": 0.0}}, "free_atom": {"moment_muB": {"PBEsol": 6.0, "r²SCAN+rVV10": 6.0, "RPBE": 6.0}, "note": "Each is that method's lowest state, while the real atom has 4 unpaired electrons (by ASE's table)."}, "notes_on_the_results": {"doubts": ["The clean slab is magnetic in r²SCAN+rVV10 (up to 0.60 μB on an atom), but not in PBEsol and RPBE. That magnetism may be an error of the functional, which its values then carry."]}, "run_times": ["r²SCAN+rVV10 relaxation of a bulk metal in the DFT code (2 atoms): 12 s on 8 vCPUs (AMD EPYC).", "r²SCAN+rVV10 relaxation of a clean slab (64 atoms): 942 s on 16 vCPUs (AMD EPYC).", "PBEsol relaxation of a bulk metal in the DFT code (2 atoms): 8 s on 8 vCPUs (AMD EPYC).", "PBEsol relaxation of a clean slab, 2 runs (64 atoms): 66 to 272 s each on 16 vCPUs (AMD EPYC).", "search for sites and paths on the learned potential PET-MAD-S v1.6.0 (65 atoms): 219 s on 8 vCPUs (Intel Xeon).", "PBEsol single points that steer the search in the DFT code, 5 runs (65 atoms): 15 to 17 s each on one H100.", "search for sites and paths on the learned potential PET-OMAD-S v1.0.0, corrected to the DFT points so far, 2 runs (65 atoms): 105 to 185 s each on 8 vCPUs (AMD EPYC, Intel Xeon).", "PBEsol points that settle a minimum, and its search for lower states, in the DFT code, 2 runs (65 atoms): 30 to 31 s each on one H100.", "PBEsol points that settle a saddle, and its search for lower states, in the DFT code (65 atoms): 39 s on one H100.", "PBEsol single point of a clean slab, with the search for lower states, in the DFT code (64 atoms): 240 s on 16 vCPUs (AMD EPYC).", "PBEsol states of a free atom in the DFT code (1 atoms): 13 s on 8 vCPUs (AMD EPYC).", "PBEsol single points for the adatom's vibrations in the DFT code, 2 runs (65 atoms): 19 s each on one H100.", "r²SCAN+rVV10 single point of a clean slab, with the search for lower states, in the DFT code (64 atoms): 481 s on 16 vCPUs (AMD EPYC).", "r²SCAN+rVV10 states of a free atom in the DFT code (1 atoms): 31 s on 8 vCPUs (AMD EPYC).", "r²SCAN+rVV10 points that settle a minimum, and its search for lower states, in the DFT code (65 atoms): 66 s on one H100.", "r²SCAN+rVV10 points that settle a saddle, and its search for lower states, in the DFT code (65 atoms): 75 s on one H100.", "RPBE relaxation of a bulk metal in the DFT code (2 atoms): 8 s on 8 vCPUs (AMD EPYC).", "RPBE relaxation of a clean slab, 2 runs (64 atoms): 70 to 357 s each on 16 vCPUs (AMD EPYC, Intel Xeon).", "RPBE single point of a clean slab, with the search for lower states, in the DFT code (64 atoms): 318 s on 16 vCPUs (AMD EPYC).", "RPBE states of a free atom in the DFT code (1 atoms): 13 s on 8 vCPUs (AMD EPYC).", "RPBE points that settle a minimum, and its search for lower states, in the DFT code (65 atoms): 27 s on one H100.", "RPBE points that settle a saddle, and its search for lower states, in the DFT code (65 atoms): 40 s on one H100."]}